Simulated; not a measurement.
{"reaction": "[Ru(OH)(H₂O)₅]²⁺ + e⁻ ⇌ [Ru(OH)(H₂O)₅]⁺", "what": "Reduction of Ru(III) with only water's ligands, at a net charge of +2, to Ru(II), with no proton", "about": "An equilibrium in water at 25 °C and infinite dilution, of the sort that decides what wet etches, cleans and polishes dissolve and keep in solution. A complex here has one central atom, and is given in its lowest form found, with whatever number of bound waters that has. Ions and ligands are crossed to fill series, so many of these species would really precipitate, polymerise or react further, or form too slowly to be seen, and none of that is considered.", "series": ["Reduction of M(III) with only water's ligands, at a net charge of +2, to M(II), with no proton", "Reduction of Ru(III) with only water's ligands, at a net charge of q, to Ru(II), with no proton"], "method": {"solvent": "There are two models of the water, both inside a continuum. The fuller one gives each solute 12 explicit outer waters, beyond any that are bound to its centre. The other has no outer waters. The continuum has no hydrogen bonds, and hydrates small or highly charged ions too weakly, so without outer waters a reaction that neutralises charge is often too favourable by many powers of ten.", "structures": "The learned potential OrbMol-v2, with a cheap continuum and corrections from DFT, searched the number of bound waters, the donors, the protons' places, the shape and the conformation. The lowest forms were then relaxed in B3LYP-D4 by PySCF, in C-PCM water with SMD's radii, with def2-SVP on H to F, def2-TZVP on heavier atoms (less the main groups' f functions), and diffuse functions on N, chalcogens and halogens. They were ranked by their free energy in ωB97M-V, the main method, less 8 kJ/mol for each bound water, which is our estimate of its gain from outer waters. The lowest was given outer waters, as were any close second and any likely form with one or two more bound waters, which may last only among outer ones. The lowest of those was then taken, by that method and the potential's vibrations, or by DFT's own where those were in doubt. It's used in every method. The model with no outer waters uses the form from which that cluster was begun, which needn't be its own lowest. Except under its clusters, a species is described below as it is with no outer waters.", "outer_waters": "The learned potential searched about 250 arrangements of the outer waters on that form, and B3LYP-D4 relaxed the whole of the likeliest cluster in which the solute keeps its protons and ligands. Its vibrations are from one-sided differences of DFT's forces, less the potential's estimate of their anharmonic error. A solute X has the chemical potential of X(H₂O)₁₂, less that of (H₂O)₁₂ at a twelfth of the liquid's concentration. One minimum so stands for the liquid's many arrangements. Bound waters may come off as it relaxes, which leaves more than 12 outer ones, and those further ones are subtracted at water's own chemical potential. The solute's conformation isn't searched again among the waters, so it may keep an inner hydrogen bond that they would really open. A free ligand, or an ion with only water's ligands, usually has the mean of two or three independent searches. Any CCSD(T) value with outer waters is ωB97M-V's, plus what CCSD(T) changes in the reaction without them, in which each proton is for this counted as H₃O⁺ less H₂O. There is none if a species has another form among the waters.", "free_energies": "All methods share the terms for nuclear motion: a rigid rotor with B3LYP-D4's unscaled harmonic vibrations, from differences of its forces, with Grimme's free-rotor entropy for modes under about 100 cm⁻¹. Small imaginary wavenumbers, which waters' nearly free turns often give, count as real. The terms include the spin's multiplicity and the symmetry number, which for a complex and its clusters is that of its donors on the nearest ideal polyhedron, halved if it's chiral and its ligand isn't. A linear complex has the whole molecule's, if that is larger. Other forms, conformers and orbital degeneracy aren't counted. Solutes are at 1 mol/L, and water is the pure liquid.", "energies": "Final energies are single points by PySCF, in the def2-TZVPD basis with density fitting, in SMD's continuum of water at 25 °C, with SMD18's radii for Br and I and at least 2 Å for each metal. Elements past Kr have def2's scalar-relativistic core potentials, and there is no other relativity, no spin–orbit coupling and no counterpoise correction. The second continuum is C-PCM, with 1.2 times the van der Waals radii (1.32 Å for H, and at least 2.4 Å for metals) and no surface tensions. The values in a vacuum are on the same structures. There most ions with two or more negative charges don't bind their last electrons, which only the basis holds in. Open shells are unrestricted. Several fillings of the centre's open shell were tried where its levels lie close. ", "water": "With outer waters, a water molecule's chemical potential is the step from (H₂O)₁₂ to (H₂O)₁₃, by the means of about 16 searches of each. Without them, it's that of one molecule in the continuum, at 55.34 mol/L.", "protons": "With outer waters, the proton's chemical potential is calculated, as the step from (H₂O)₁₂ to H⁺(H₂O)₁₂. Without them it isn't calculated: its hydration free energy is −1112.5 kJ/mol, which Tissandier and colleagues derived from measurements (as given by Kelly, Cramer and Truhlar, J. Phys. Chem. B 111, 408).", "electrons": "The electron is at the standard hydrogen electrode, with H₂ gas at 1 bar calculated in the same method.", "properties": "Charges, spins and Wiberg's bond orders are of ωB97M-V's orbitals in SMD, in intrinsic atomic orbitals that are built on the free atoms' Hartree–Fock orbitals. The frontier levels are that calculation's too, where the lowest empty one is often a diffuse state, and the dipole is about the centre of mass.", "tests": "Of 464 species that were searched again with twice the starts, 13 came out over 14 kJ/mol lower with outer waters, which is 2.5 powers of ten in a constant, and 13 as much higher. The largest fall was 25 kJ/mol. Of 925 searches of outer waters on ions that had several, 1 ended over 25 kJ/mol above their middle one, or the lower of two. Such a stray is left out, but wouldn't be noticed in a complex with a ligand, which nearly always has only one. In 189 reactions with no outer waters, ωB97M-V/def2-QZVPPD was 2.9 kJ/mol from the main method on average (4.2% of their free energies' mean size). In 189 reactions with no outer waters, ωB97M-V by Psi4 was 0.9 kJ/mol from the main method on average (1.3% of their free energies' mean size).", "runs": "The runs below include those on rival forms, whose warnings needn't apply to the forms that are used."}, "results": [{"model": "with 12 outer waters", "equation": "[Ru(OH)(H₂O)₅]²⁺ + e⁻ ⇌ [Ru(OH)(H₂O)₅]⁺", "known_error": "Against 76 potentials that were measured, or follow from measured constants, ωB97M-V's values with 12 outer waters were 0.20 V off on average (34% of their mean size), with a mean error of +0.12. The other methods' average misses were: PBE0-D3(BJ) 0.19, r²SCAN-D4 0.31, CCSD(T) 0.08 (on 12). Between like-charged cases that differ only in the ion or the ligand, the 104 changes were off by 35% of their measured mean size, and 96% of the 83 of 0.2 V or more had the right sign. Within one oxidation state, the 46 changes were off by 14% of their measured mean size, and 100% of the 35 of 0.2 V or more had the right sign. The check of ωB97M-V, whose marks were 0.3 V, 50% and 85%, was passed. For the 13 with this case's charges, the mean error was +0.08, with a standard deviation of 0.17. For the 5 with this ion, the mean error was +0.05, with a standard deviation of 0.07. For the 47 with only water's ligands, the mean error was +0.14, with a standard deviation of 0.27.", "scatter": "Independent searches of one solute's outer waters scatter by about 6 kJ/mol, which here is a standard deviation of about 0.05 in the value.", "standard potential against the hydrogen electrode, in V": {"ωB97M-V": -0.21, "PBE0-D3(BJ)": -0.35, "r²SCAN-D4": -0.68}, "agreement": "The 3 methods agree in sign, and span 0.47, or 224% of ωB97M-V's value. They share the structures and the model of the water, whose errors aren't in that spread."}, {"model": "with no outer waters", "equation": "[Ru(OH)(H₂O)₅]²⁺ + e⁻ ⇌ [Ru(OH)(H₂O)₅]⁺", "known_error": "Against 76 potentials that were measured, or follow from measured constants, ωB97M-V's values with no outer waters were 0.47 V off on average (83% of their mean size), with a mean error of +0.43. The other methods' average misses were: PBE0-D3(BJ) 0.36, r²SCAN-D4 0.27, LC-ωPBE-D3(BJ) 0.44, CCSD(T) 0.29 (on 12). Between like-charged cases that differ only in the ion or the ligand, the 104 changes were off by 29% of their measured mean size, and 99% of the 83 of 0.2 V or more had the right sign. Within one oxidation state, the 46 changes were off by 18% of their measured mean size, and 100% of the 35 of 0.2 V or more had the right sign. The check of ωB97M-V, whose marks were 0.3 V, 50% and 85%, was missed. For the 13 with this case's charges, the mean error was +0.54, with a standard deviation of 0.17. For the 5 with this ion, the mean error was +0.47, with a standard deviation of 0.24. For the 47 with only water's ligands, the mean error was +0.43, with a standard deviation of 0.37.", "standard potential against the hydrogen electrode, in V": {"ωB97M-V": 0.2, "PBE0-D3(BJ)": -0.18, "r²SCAN-D4": -0.47, "LC-ωPBE-D3(BJ)": -0.12}, "agreement": "The 4 methods differ in sign, and span 0.67, or 335% of ωB97M-V's value. They share the structures and the model of the water, whose errors aren't in that spread.", "in_another_continuum": {"ωB97M-V in C-PCM": 0.53}}], "free_energy's_parts_kJ_per_mol, with H₂ as the reductant": {"ωB97M-V energy in a vacuum": 479.9, "ωB97M-V SMD solvation": 648.6, "the protons' cited hydration": -1112.5, "B3LYP-D4 nuclear motion, with spin and symmetry": -35.6, "total with no outer waters": -19.7, "ωB97M-V change to the model with outer waters": 40.1, "total with 12 outer waters": 20.4}, "second_search": {"about": "The species were searched again, with twice the starts and other random numbers, and their outer waters once more. The record's other values are the first search's.", "equation": "[Ru(OH)(H₂O)₅]²⁺ + e⁻ ⇌ [Ru(OH)(H₂O)₅]⁺", "ωB97M-V's standard potential against the hydrogen electrode, in V": {"with 12 outer waters": -0.19, "with no outer waters": 0.19}, "ωB97M-V_free_energy_above_the_first_search's_form_with_no_outer_waters_kJ_per_mol": {"[Ru(OH)(H₂O)₅]²⁺": -0.8, "[Ru(OH)(H₂O)₅]⁺": 0.9}}, "species": [{"species": "[Ru(OH)(H₂O)₅]²⁺", "spin": "doublet", "spins_tried": ["doublet"], "ωB97M-V_⟨S²⟩": 0.752, "coordination_number": 6, "shape": "octahedral", "opposite_each_other": ["H₂O and H₂O", "H₂O and H₂O", "H₂O and OH"], "bonds_to_the_centre": [{"donor": "OH", "B3LYP-D4_lengths_Å": [1.913], "ωB97M-V_bond_orders": [0.81]}, {"donor": "H₂O", "B3LYP-D4_lengths_Å": [2.064, 2.065, 2.101, 2.101, 2.124], "ωB97M-V_bond_orders": [0.36, 0.36, 0.33, 0.33, 0.28]}], "ωB97M-V_charges_e": {"Ru": 1.37, "H₂O, on average": 0.21, "OH": -0.44}, "ωB97M-V_spin_on_the_centre": 0.84, "most_positive_proton": {"on": "O", "ωB97M-V_charge_e": 0.451, "B3LYP-D4_bond_length_Å": 0.974}, "ωB97M-V_levels_eV": {"highest filled": -9.672, "lowest empty": -0.816}, "ωB97M-V_dipole_D": 8.97, "ωB97M-V_SMD_solvation_energy_kJ_per_mol": -991.3, "B3LYP-D4_zero_point_energy_kJ_per_mol": 374.0, "symmetry_number": 4, "searched": {"relaxations by the learned potential": 396, "constitutions ranked by DFT": 6, "forms that DFT began to relax": 10}, "B3LYP-D4_harmonic_wavenumbers_cm⁻¹": "88 116 136 151 162 164 172 183 191 200 207 214 239 278 336 366 418 419 426 432 459 529 544 604 619 662 700 755 774 815 851 1079 1588 1595 1601 1604 1634 3704 3707 3708 3711 3727 3736 3778 3779 3781 3783 3802", "B3LYP-D4_atoms_Å": "Ru 0.000 0.000 0.000; O -1.220 0.163 1.703; O -1.340 -1.418 -0.839; O 1.175 1.262 0.828; O 1.151 -0.112 -1.754; O -1.108 1.517 -0.855; O 1.044 -1.584 0.815; H -1.528 -0.685 2.068; H -0.775 0.619 2.440; H -2.278 -1.349 -0.593; H -1.313 -1.525 -1.805; H 1.972 1.421 0.294; H 1.800 -0.838 -1.760; H 1.662 0.694 -1.946; H -1.150 1.521 -1.828; H -2.023 1.601 -0.532; H 0.570 -2.099 1.492; H 1.412 -2.226 0.181", "its_clusters_with_outer_waters": [{"hydrogen_bonds_given_to_the_outer_waters": 11, "hydrogen_bonds_taken_from_them": 3, "ωB97M-V_charge_on_them_e": 0.67, "B3LYP-D4_bonds_to_the_centre_Å": {"OH": [1.973], "H₂O": [2.053, 2.057, 2.084, 2.095, 2.12]}, "ωB97M-V_chemical_potential_less_that_with_no_outer_waters_kJ_per_mol": -71.8}, {"hydrogen_bonds_given_to_the_outer_waters": 10, "hydrogen_bonds_taken_from_them": 3, "ωB97M-V_charge_on_them_e": 0.65, "B3LYP-D4_bonds_to_the_centre_Å": {"OH": [1.972], "H₂O": [2.043, 2.059, 2.089, 2.102, 2.118]}, "ωB97M-V_chemical_potential_less_that_with_no_outer_waters_kJ_per_mol": -68.8}, {"hydrogen_bonds_given_to_the_outer_waters": 10, "hydrogen_bonds_taken_from_them": 2, "ωB97M-V_charge_on_them_e": 0.68, "B3LYP-D4_bonds_to_the_centre_Å": {"OH": [1.974], "H₂O": [2.05, 2.057, 2.09, 2.1, 2.109]}, "ωB97M-V_chemical_potential_less_that_with_no_outer_waters_kJ_per_mol": -81.6}], "the_first_cluster's_B3LYP-D4_atoms_Å": "Ru 0.000 0.000 0.000; O -1.139 0.427 1.737; O -1.538 -1.198 -0.736; O 1.465 1.110 0.717; O 1.055 -0.429 -1.758; O -0.867 1.635 -0.890; O 0.834 -1.646 0.909; H -1.709 -0.327 2.046; H -0.540 0.698 2.486; H -2.453 -0.956 -0.421; H -1.592 -1.194 -1.730; H 2.342 0.766 0.447; H 1.791 -1.068 -1.590; H 1.449 0.369 -2.202; H -0.925 1.637 -1.885; H -1.748 1.881 -0.509; H 0.191 -2.349 1.241; H 1.549 -2.074 0.379; O -4.049 -0.533 -0.020; H -4.386 -0.634 -0.946; H -3.929 0.430 0.127; O 0.863 1.248 3.291; H 1.262 1.293 2.376; H 0.792 2.167 3.592; O -3.081 2.004 0.566; H -3.429 2.852 0.882; H -2.510 1.648 1.281; O -4.615 -0.891 -2.668; H -5.079 -0.169 -3.118; H -3.695 -0.866 -3.020; O 4.120 0.143 0.118; H 4.689 0.142 0.905; H 4.612 0.653 -0.545; O 1.856 1.825 -2.963; H 1.939 2.474 -2.212; H 2.663 1.901 -3.494; O -1.916 -0.922 -3.373; H -1.479 -0.058 -3.570; H -1.573 -1.555 -4.022; O -0.877 -3.386 1.851; H -1.133 -4.053 1.196; H -1.683 -2.832 1.990; O 1.920 3.349 -0.739; H 1.669 2.594 -0.142; H 1.161 3.952 -0.719; O -2.878 -1.569 2.252; H -3.479 -1.348 1.506; H -3.425 -1.573 3.053; O -0.778 1.565 -3.555; H -1.184 2.282 -4.066; H 0.197 1.726 -3.569; O 2.898 -2.117 -0.761; H 3.418 -2.849 -1.125; H 3.533 -1.428 -0.448"}, {"species": "[Ru(OH)(H₂O)₅]⁺", "spin": "singlet", "spins_tried": ["singlet"], "coordination_number": 6, "shape": "octahedral", "opposite_each_other": ["H₂O and H₂O", "H₂O and H₂O", "H₂O and OH"], "bonds_to_the_centre": [{"donor": "OH", "B3LYP-D4_lengths_Å": [2.067], "ωB97M-V_bond_orders": [0.46]}, {"donor": "H₂O", "B3LYP-D4_lengths_Å": [2.146, 2.147, 2.147, 2.149, 2.213], "ωB97M-V_bond_orders": [0.28, 0.28, 0.28, 0.28, 0.22]}], "ωB97M-V_charges_e": {"Ru": 0.91, "H₂O, on average": 0.16, "OH": -0.69}, "most_positive_proton": {"on": "O", "ωB97M-V_charge_e": 0.433, "B3LYP-D4_bond_length_Å": 0.971}, "ωB97M-V_levels_eV": {"highest filled": -7.469, "lowest empty": 0.43}, "ωB97M-V_dipole_D": 5.68, "ωB97M-V_SMD_solvation_energy_kJ_per_mol": -342.8, "B3LYP-D4_zero_point_energy_kJ_per_mol": 361.0, "symmetry_number": 4, "searched": {"relaxations by the learned potential": 264, "constitutions ranked by DFT": 5, "forms that DFT began to relax": 5}, "B3LYP-D4_harmonic_wavenumbers_cm⁻¹": "30 56 80 97 106 108 124 129 151 155 156 169 175 178 184 329 364 372 375 378 468 503 546 549 556 559 610 651 669 675 690 788 1585 1588 1589 1590 1594 3719 3722 3724 3728 3747 3784 3795 3796 3797 3799 3817", "B3LYP-D4_atoms_Å": "Ru 0.000 0.000 0.000; O 0.146 0.551 -2.070; O -0.145 -0.498 2.083; O 2.137 0.150 0.147; O -2.137 -0.144 -0.169; O 0.230 -2.122 -0.582; O -0.291 1.977 0.529; H 0.499 2.497 0.320; H -0.195 0.317 2.611; H -2.548 0.725 -0.024; H 2.424 0.859 0.747; H -0.372 -2.725 -0.116; H -0.125 1.476 -2.204; H 0.623 -0.979 2.434; H 2.563 0.354 -0.702; H -2.546 -0.727 0.493; H 1.118 -2.473 -0.403; H -0.425 0.034 -2.662", "its_clusters_with_outer_waters": [{"hydrogen_bonds_given_to_the_outer_waters": 10, "hydrogen_bonds_taken_from_them": 7, "ωB97M-V_charge_on_them_e": 0.19, "B3LYP-D4_bonds_to_the_centre_Å": {"OH": [2.12], "H₂O": [2.156, 2.161, 2.163, 2.17, 2.196]}, "ωB97M-V_chemical_potential_less_that_with_no_outer_waters_kJ_per_mol": -41.9}, {"hydrogen_bonds_given_to_the_outer_waters": 10, "hydrogen_bonds_taken_from_them": 6, "ωB97M-V_charge_on_them_e": 0.26, "B3LYP-D4_bonds_to_the_centre_Å": {"OH": [2.118], "H₂O": [2.154, 2.162, 2.163, 2.174, 2.18]}, "ωB97M-V_chemical_potential_less_that_with_no_outer_waters_kJ_per_mol": -40.8}, {"hydrogen_bonds_given_to_the_outer_waters": 11, "hydrogen_bonds_taken_from_them": 7, "ωB97M-V_charge_on_them_e": 0.22, "B3LYP-D4_bonds_to_the_centre_Å": {"OH": [2.137], "H₂O": [2.157, 2.164, 2.164, 2.168, 2.172]}, "ωB97M-V_chemical_potential_less_that_with_no_outer_waters_kJ_per_mol": -40.4}], "the_first_cluster's_B3LYP-D4_atoms_Å": "Ru 0.000 0.000 0.000; O 0.048 0.705 -2.045; O -0.078 -0.753 2.019; O 2.160 0.029 0.003; O -2.169 -0.041 -0.016; O -0.116 -2.098 -0.638; O -0.016 2.018 0.649; H 0.618 2.142 1.369; H -0.457 -0.126 2.690; H -2.505 0.713 0.530; H 2.545 0.929 -0.177; H -0.842 -2.478 -0.089; H 0.233 1.676 -2.056; H 0.814 -1.026 2.334; H 2.559 -0.560 -0.689; H -2.449 -0.870 0.436; H 0.701 -2.610 -0.379; H -0.847 0.569 -2.451; O 1.427 -0.987 -3.756; H 0.704 -1.649 -3.778; H 1.033 -0.270 -3.207; O -0.920 -2.442 -3.222; H -1.221 -3.345 -3.403; H -0.631 -2.435 -2.275; O 3.195 -1.665 -1.854; H 2.602 -1.482 -2.634; H 4.104 -1.528 -2.160; O -1.290 0.938 3.746; H -1.829 1.434 3.084; H -1.931 0.462 4.296; O -3.610 -4.455 2.378; H -4.564 -4.325 2.259; H -3.437 -5.335 2.008; O 2.526 -1.516 2.195; H 2.625 -0.834 1.486; H 3.223 -1.344 2.844; O -2.394 2.127 1.557; H -2.847 2.972 1.424; H -1.436 2.227 1.198; O -2.116 -2.482 1.178; H -2.646 -3.189 1.616; H -1.487 -2.126 1.836; O 2.151 -3.358 0.060; H 2.669 -2.886 -0.631; H 2.370 -2.883 0.889; O 0.761 3.232 -1.444; H 0.408 2.872 -0.547; H 0.335 4.086 -1.605; O 3.218 2.451 -0.578; H 3.869 2.361 -1.290; H 2.433 2.882 -0.995; O -2.415 -0.099 -2.813; H -2.057 -0.986 -3.039; H -2.564 -0.135 -1.844"}], "run_times": ["a search by a learned potential (OrbMol-v2, with a cheap continuum), with single points by B3LYP-D4 in C-PCM water in PySCF, 4 runs (3 to 18 atoms): 18 to 175 s each on 8 vCPUs (AMD EPYC, Intel Xeon).", "relaxation of the likeliest forms by B3LYP-D4 in C-PCM water, in PySCF, 6 runs (18 atoms): 443 to 1,260 s each on 8 vCPUs (AMD EPYC, Intel Xeon).", "a search by a learned potential (OrbMol-v2, with a cheap continuum), with single points and forces by B3LYP-D4 in C-PCM water in PySCF, 2 runs (18 atoms): 106 to 131 s each on 8 vCPUs (Intel Xeon).", "relaxation of the likeliest forms by B3LYP-D4 in C-PCM water, in PySCF (3 atoms): 17 s on 4 vCPUs (AMD EPYC).", "vibrations by B3LYP-D4 in C-PCM water, in PySCF, 2 runs (2 to 3 atoms): 5 to 7 s each on 4 vCPUs (AMD EPYC).", "def2-TZVPD single points in PySCF, in four functionals in SMD water, and in ωB97M-V also in C-PCM and a vacuum, 17 runs (2 to 18 atoms): 5 to 637 s each on 4 vCPUs (AMD EPYC, Intel Xeon).", "vibrations by B3LYP-D4 in C-PCM water, in PySCF, 4 runs (18 atoms): 295 to 346 s each on 16 vCPUs (AMD EPYC).", "a search of outer waters by a learned potential (OrbMol-v2, with a cheap continuum), 8 runs (54 atoms): 599 to 1,064 s each on 32 vCPUs (AMD EPYC, Intel Xeon).", "relaxation with outer waters by B3LYP-D4 in C-PCM water, in PySCF, 8 runs (54 atoms): 607 to 1,677 s each on 16 vCPUs (AMD EPYC, Intel Xeon).", "vibrations with outer waters by B3LYP-D4 in C-PCM water, in PySCF, 20 runs (54 atoms): 1,460 to 2,414 s each on 32 vCPUs (AMD EPYC, Intel Xeon).", "def2-TZVPD single points in PySCF, in three functionals in SMD water, 8 runs (54 atoms): 1,359 to 2,367 s each on 16 vCPUs (AMD EPYC, Intel Xeon).", "a search by a learned potential (OrbMol-v2, with a cheap continuum), with single points by B3LYP-D4 in C-PCM water in PySCF, 2 runs (18 atoms): 175 to 181 s each on 16 vCPUs (AMD EPYC).", "a search by a learned potential (OrbMol-v2, with a cheap continuum), with single points and forces by B3LYP-D4 in C-PCM water in PySCF, 3 runs (18 atoms): 163 to 202 s each on 16 vCPUs (AMD EPYC).", "relaxation by B3LYP-D4 in C-PCM water, in PySCF (2 atoms): 17 s on 4 vCPUs (AMD EPYC)."]}